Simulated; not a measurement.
{"formula": "TiTaPt6", "space_group": "P4/mmm", "property": "electric field gradients and quadrupole couplings", "method": {"name": "r²SCAN", "program": "dft", "known_error": "These runs use the DFT code's usual PAW data, as the ground state did."}, "notes": ["The gradients are for atoms at rest. Vzz is the tensor's principal value of largest size. A coupling is the size of eQVzz/h, for the isotope's tabulated quadrupole moment Q (Stone, IAEA, INDC(NDS)-0833, 2021). A site's number counts its element's sites in the structure's order.", "Spin–orbit coupling is left out, which can move the gradients at and beside Ta and Pt. In our tests it moved some heavy elements' by next to nothing, and Bi's in Bi₂Se₃ by over half.", "The gradients are those of the magnetic state, whose order, uneven filling of the orbitals or slight distortion can give a site a gradient or an asymmetry that the structure's symmetry forbids. Where it makes a site's atoms differ, the largest is given. An NQR line leaves out the hyperfine field of that order, which would split it.", "The remaining notes are on the crystal's structure and ground state.", "r²SCAN can give a metal moments that are too large, or that the real one lacks, and can choose the wrong order."], "caution": "Some of these results are doubtful; see the notes after them.", "structure": {"cell": {"a": 3.951, "c": 7.884}, "sites": [["Ti", "1a", 0, 0, 0], ["Ta", "1b", 0, 0, 0.5], ["Pt", "1c", 0.5, 0.5, 0], ["Pt", "1d", 0.5, 0.5, 0.5], ["Pt", "4i", 0, 0.5, 0.2507]], "relaxed_in": "r²SCAN", "starting_structure": "a calculated one from the Alexandria database"}, "values": {"sites": {"Ti": {"Vzz_1e21_V_per_m2": -0.52, "asymmetry": 0.0, "isotope": "49Ti", "quadrupole_coupling_size_MHz": 3.1, "highest_NQR_line_MHz": 0.664}, "Ta": {"Vzz_1e21_V_per_m2": -0.59, "asymmetry": 0.0, "isotope": "181Ta", "quadrupole_coupling_size_MHz": 44.9, "highest_NQR_line_MHz": 9.62}, "Pt1": {"Vzz_1e21_V_per_m2": -8.84, "asymmetry": 0.0, "Vzz_axis": "along c"}, "Pt2": {"Vzz_1e21_V_per_m2": -6.31, "asymmetry": 0.0, "Vzz_axis": "along c"}, "Pt3": {"Vzz_1e21_V_per_m2": -7.44, "asymmetry": 0.02, "Vzz_axis": "at right angles to c"}}}, "ground_state": {"method": "r²SCAN", "program": "dft", "energy_above_hull_meV_per_atom": 82, "magnetic_order": "antiferromagnetic"}, "notes_on_the_results": {"notes": ["By Löwdin's projections in the DFT code, Pt1's d orbitals hold 8.98 electrons, and dxy + dx²−y² − (dxz + dyz)/2 − dz² is −0.01, with z along the axis of Vzz; Pt2's d orbitals hold 8.94 electrons, and dxy + dx²−y² − (dxz + dyz)/2 − dz² is −0.06, with z along the axis of Vzz; Pt3's d orbitals hold 8.96 electrons, and dxy + dx²−y² − (dxz + dyz)/2 − dz² is −0.04, with z along the axis of Vzz. These counts move charge from anions to cations, so they compare only between sites with like neighbours, and to about 0.03 electron. A positive imbalance makes Vzz more positive, but uneven p orbitals, which aren't counted, often outweigh it.", "The gradient at Pt1, Pt2 and Pt3 is what is left of large parts that cancel.", "At Ti and Ta, a coarser mesh of k-points may change the gradient by up to a quarter, or by 0.04 × 10²¹ V/m² where it is small.", "We haven't compared a gradient at Pt1, Pt2 and Pt3 with measurement, so the known error doesn't cover it."]}, "run_times": {"this_property": ["r²SCAN single point with electric field gradients (16 atoms, 768 k-points, spin-polarised): 2.5 min on 16 vCPUs (Intel Xeon).", "r²SCAN single point with electric field gradients on a coarser k-mesh as a check (16 atoms, 392 k-points, spin-polarised): 5.9 min on 4 vCPUs (Intel Xeon).", "r²SCAN single point (16 atoms, 392 k-points, spin-polarised): 94 s on 16 vCPUs (Intel Xeon).", "Together these used 88 vCPU-minutes."]}}